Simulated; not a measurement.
{"formula": "Mn2AsP", "space_group": "Pmma", "property": "electric field gradients and quadrupole couplings", "method": {"name": "r²SCAN", "program": "dft", "known_error": "In our tests on 74 crystals, none a known magnet or with a U, 83 quadrupole couplings lay typically 10% from the measured ones, but small ones can be far off, and in four salts with nearly degenerate d orbitals Fe's Mössbauer splittings were mostly 1.6 to 3 times too large."}, "notes": ["The gradients are for atoms at rest. Vzz is the tensor's principal value of largest size. A coupling is the size of eQVzz/h, for the isotope's tabulated quadrupole moment Q (Stone, IAEA, INDC(NDS)-0833, 2021). A site's number counts its element's sites in the structure's order.", "The gradients are those of the magnetic state, whose order, uneven filling of the orbitals or slight distortion can give a site a gradient or an asymmetry that the structure's symmetry forbids. Where it makes a site's atoms differ, the largest is given. An NQR line leaves out the hyperfine field of that order, which would split it.", "The remaining notes are on the crystal's structure and ground state.", "r²SCAN can give a metal moments that are too large, or that the real one lacks, and can choose the wrong order.", "r²SCAN's large moments on Mn made several metals' volumes over 5% too large in our tests."], "caution": "Some of these results are doubtful; see the notes after them.", "structure": {"cell": {"a": 5.591, "b": 3.646, "c": 6.326}, "sites": [["Mn", "2a", 0, 0, 0], ["Mn", "2d", 0, 0.5, 0.5], ["As", "2e", 0.25, 0, 0.3334], ["P", "2f", 0.25, 0.5, 0.8324]], "relaxed_in": "r²SCAN", "starting_structure": "a calculated one from the Materials Project"}, "values": {"sites": {"Mn1": {"Vzz_1e21_V_per_m2": -3.11, "asymmetry": 0.02, "isotope": "55Mn", "quadrupole_coupling_size_MHz": 24.8, "highest_NQR_line_MHz": 7.45}, "Mn2": {"Vzz_1e21_V_per_m2": -3.25, "asymmetry": 0.0, "isotope": "55Mn", "quadrupole_coupling_size_MHz": 25.9, "highest_NQR_line_MHz": 7.78}, "As": {"Vzz_1e21_V_per_m2": 2.24, "asymmetry": 0.27, "Vzz_axis": "along a", "isotope": "75As", "quadrupole_coupling_size_MHz": 16.9, "highest_NQR_line_MHz": 8.54}, "P": {"Vzz_1e21_V_per_m2": 0.6, "asymmetry": 0.23}}}, "ground_state": {"method": "r²SCAN", "program": "dft", "energy_above_hull_meV_per_atom": 38, "magnetic_order": "ferromagnetic"}, "notes_on_the_results": {"notes": ["By Löwdin's projections, As's p orbital along the axis of Vzz holds 1.32 electrons, and the two across it 1.33 each on average. These counts move charge from anions to cations, so they compare only between sites with like neighbours, and to about 0.03 electron. In our tests an imbalance of under 0.2 electron followed the gradient poorly.", "At Mn1, Mn2 and P, a coarser mesh of k-points may change the gradient by up to a quarter, or by 0.04 × 10²¹ V/m² where it is small.", "The remaining notes are on the crystal's structure and ground state.", "The crystal's relaxation moved far from the starting structure.", "The crystal's relaxation began in space group Pmc2_1 with 8 atoms in the primitive cell, and ended within 0.03 Å of the higher symmetry of space group Pmma.", "Another structure of this formula, one from OQMD in space group P-6m2, lies 20 meV per atom below the crystal."]}, "run_times": {"this_property": ["r²SCAN single point with electric field gradients, 2 runs (8 atoms, spin-polarised): 45 s (1,344 k-points) and 58 s (3,168 k-points) on 16 vCPUs (AMD EPYC).", "r²SCAN single point (8 atoms, 672 k-points, spin-polarised): 32 s on 16 vCPUs (AMD EPYC).", "Together these used 36 vCPU-minutes."]}}